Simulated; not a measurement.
{"formula": "Ba2Ga3Si", "space_group": "P-6m2", "property": "Bader charges", "method": {"name": "r²SCAN, with Bader's analysis of the density", "program": "our DFT code", "known_error": "In our tests on over 100 crystals, our DFT code's and VASP's mean charges of an element differed by 0.01 e in the median, and by about 0.3 e at most, in perchlorates, where our DFT code's match a calculation with all the electrons."}, "notes": ["Sites are numbered by element in the order of the structure's list, and are given only where an element's atoms differ by 0.05 e or more.", "A Bader charge is not an oxidation state: in a salt it's usually smaller, and in an alloy it also counts how the atoms share the space.", "Our own script averages the atoms' charges, and gives any maximum of the density on a bond between two like atoms of a non-metal or metalloid to those atoms.", "Electrons between the atoms, as in an electride, count as an atom's unless the density has a maximum there."], "structure": {"cell": {"a": 4.327, "c": 10.3}, "sites": [["Ba", "2g", 0, 0, 0.2494], ["Ga", "1c", "1/3", "2/3", 0], ["Ga", "1d", "1/3", "2/3", 0.5], ["Ga", "1e", "2/3", "1/3", 0], ["Si", "1f", "2/3", "1/3", 0.5]], "relaxed_in": "r²SCAN", "starting_structure": "a calculated one, made by putting other elements into a structure from the Materials Project or the Crystallography Open Database and relaxing it with the learned potential PET-OMat"}, "values": {"mean_charges_e": {"Ba": 1.21, "Ga": -0.53, "Si": -0.83}, "charges_of_unlike_sites_e": {"Ga1": -0.63, "Ga2": -0.36, "Ga3": -0.61}, "mean_basin_volumes_Å3": {"Ba": 29.3, "Ga": 26.4, "Si": 29.2}}, "ground_state": {"method": "r²SCAN", "program": "our DFT code", "energy_above_hull_meV_per_atom": 30, "magnetic_order": "none"}, "notes_on_the_results": {"notes": ["The remaining notes are on the crystal's structure and ground state.", "The crystal lies 30 meV per atom above another structure of this formula, one from OQMD in space group Fmmm."]}, "run_times": {"this_property": ["Our DFT code, r²SCAN single point with Bader charges (6 atoms, 720 k-points): 20 s on 4 vCPUs (AMD EPYC)."]}}